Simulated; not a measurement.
{"formula": "SrLaVO4", "space_group": "I4mm", "property": "electronic permittivity and Born charges", "method": {"name": "HSE06 perturbation theory, with the ions held, on the structure from r²SCAN+U (U = 1 eV on V), in its magnetic order and averaged over that order's domains", "program": "dft", "known_error": "In our tests of HSE06 on 15 magnetic insulators, beside four in which it gave no value or didn't finish, the electronic permittivity was typically 6% from the measured one, and no crystal's mean error was much over 10%, except in two compounds of Eu, whose values were 20 and 51% too high."}, "notes": ["The indices and the reflectance, at normal incidence, hold well below the gap and above the vibrations, and the polarisability is by Clausius and Mossotti's relation. A single permittivity is a mean over directions, and the single index and the reflectance follow from the mean electronic permittivity. The principal indices are listed lowest first, and the birefringence is their spread.", "Tensors have x along a and y in the plane of a and b, and a Born tensor is that of the atom at its site's listed position, with a row for each direction of the field. An element's sites are numbered in the structure's order.", "The structure's stability wasn't tested in HSE06.", "The remaining notes are on the crystal's structure and ground state.", "In our tests on oxides, the gap in r²SCAN with a U missed measured ones by 0.5 eV on average, and was about as often too wide as too narrow.", "r²SCAN+U can choose the wrong magnetic order, or give one to a crystal that really has none."], "caution": "Some of these results are doubtful; see the notes after them.", "structure": {"cell": {"a": 3.867, "c": 12.682}, "sites": [["Sr", "2a", 0, 0, 0], ["La", "2a", 0, 0, 0.2878], ["V", "2a", 0, 0, 0.6411], ["O", "2a", 0, 0, 0.47], ["O", "2a", 0, 0, 0.8088], ["O", "4b", 0, 0.5, 0.147]], "relaxed_in": "r²SCAN+U (U = 1 eV on V)", "starting_structure": "a calculated one from the Materials Project"}, "values": {"electronic_permittivity": 4.46, "refractive_index": 2.11, "principal_refractive_indices": [2.096, 2.121, 2.121], "birefringence": 0.025, "reflectance_below_the_gap": 0.128, "electronic_polarisability_Å3_per_formula_unit": 12.1, "electronic_permittivity_tensor": [[4.5, 0, 0], [0, 4.5, 0], [0, 0, 4.39]], "born_charges_e": [{"site": "Sr", "mean": 2.53, "tensor": [[2.37, 0, 0], [0, 2.37, 0], [0, 0, 2.86]]}, {"site": "La", "mean": 4.05, "tensor": [[3.87, 0, 0], [0, 3.87, 0], [0, 0, 4.39]]}, {"site": "V", "mean": 3.69, "tensor": [[4.25, 0, 0], [0, 4.25, 0], [0, 0, 2.58]]}, {"site": "O1", "mean": -2.48, "tensor": [[-1.82, 0, 0], [0, -1.82, 0], [0, 0, -3.79]]}, {"site": "O2", "mean": -2.49, "tensor": [[-2.44, 0, 0], [0, -2.44, 0], [0, 0, -2.59]]}, {"site": "O3", "mean": -2.65, "tensor": [[-3.99, 0, 0], [0, -2.23, 0], [0, 0, -1.73]]}]}, "ground_state": {"method": "r²SCAN+U", "program": "dft", "energy_above_hull_meV_per_atom": 0, "magnetic_order": "antiferromagnetic"}, "notes_on_the_results": {"notes": ["Where the gap without exact exchange is narrow or closed, as it is here, HSE06's electronic permittivity can be far off."]}, "run_times": {"this_property": ["HSE06 single point (14 atoms, 48 k-points, spin-polarised): 2.4 min on 16 vCPUs (Intel Xeon).", "HSE06 DFPT permittivity and Born charges with their ground state (14 atoms, 48 k-points, further k-points of its own for the field's response, spin-polarised): 4.6 min on 32 vCPUs (Intel Xeon).", "Together these used 3.1 vCPU-hours."]}}